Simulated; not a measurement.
{"material": "amorphous Sr₀.₇Dy₀.₃O₁.₁₅ on 4H-SiC", "family": "amorphous insulators on GaN and silicon carbide", "design": {"channel": "4H-SiC", "host": "Sr", "guest": "Dy", "share": 0.3, "nitrogen": 0}, "what": "one periodic stack of amorphous Sr₀.₇Dy₀.₃O₁.₁₅ and 4H-SiC(0001), with two interfaces", "formula": "Dy12Sr28C120H24O58Si120", "method": "Quenched from the melt with the learned potential PET-MAD, and partly relaxed in r²SCAN (our DFT code) with the channel's inner planes held. The barriers use this stack's line-up, HSE06 edges for the channel, and dielectric-dependent PBE0 edges for the vibrating glass. The channel is two mirrored halves, whose backs are capped with hydrogen and face each other across a gap.", "check_against_measurements": {"summary": "Barriers for holes were compared with 18 photoemission values from three groups, mostly of simple oxides on GaN. A change of insulator within one group's values was 0.63 eV off, against 1.03 eV for predicting no change, but among the metal oxides alone it was hardly better than predicting no change. Barriers for electrons failed the same check (1.6 eV off, no better than no change), and oxynitrides, the interface's own dipole and the other properties are unchecked.", "properties": {"barrier for holes": {"bar": "missed, with an error in a change of 0.63 eV, where 0.5 was allowed and predicting no change gives 1.03", "least_change_taken_as_resolved": "0.65 eV"}}, "failed": {"barrier for electrons": "an error in a change of 1.63 eV, against a bar of 0.50 and 1.60 for predicting no change"}}, "known_limit": "Against 12 measured cases on GaN and SiC, ten of this method's conduction edges were within about 0.8 eV, as often high as low. MgO's was about 3 eV too low, and that of an oxide of Al and Ti 1.5 eV too high. So a change in the barrier for electrons between insulators was no better than predicting none. Where our DFT code holds a lanthanide's 4f shell in the core, it uses pslibrary's PAW files with an added f projector. That projector was set by agreement with VASP, so a repeat in VASP isn't wholly independent.", "caveats": ["The learned potential treated Dy as Y. DFT has Dy with its 4f shell in the core, so the edges leave out any 4f levels.", "By our own rule, a cell is partly crystallised if its cations' strongest Bragg peak is over half a perfect crystal's. Glassy ones have 0.15 to 0.4 of it, and some lie between.", "The hybrid's gaps of these glasses can miss those of real films by about 2 eV either way. Silica's is 9.9 eV against a measured 8.9 (Afanas'ev and Stesmans, 2000), and MgO's barriers on GaN are 2.3 eV for holes and 0.1 for electrons, against a measured 1.2 and 2.8 (Supardan and colleagues, 2019)."], "quench_ps": 13.8, "partly_crystallised": false, "strongest_bragg_peak_of_the_cations": 0.198, "barriers_ev": {"electrons": -0.933, "holes": 2.252}, "r2scan_gap_at_one_k_point_ev": 0.825, "largest_force_left_ev_angstrom": 0.066, "structure_from_learned_potential": {"lattice_angstrom": [[9.228, 5.328, 0.0], [-9.228, 5.328, 0.0], [0.0, 0.0, 48.665]], "sites_fractional": [["Si", 0.999, 0.5028, 0.5641], ["Si", 0.1712, 0.8333, 0.5652], ["Si", 0.0025, 0.0048, 0.5634], ["Si", 0.1641, 0.3339, 0.5658], ["Si", 0.3336, 0.6672, 0.5666], ["Si", 0.332, 0.1665, 0.5645], ["Si", 0.5003, 0.5002, 0.5647], ["Si", 0.6638, 0.8392, 0.5652], ["Si", 0.499, 0.0011, 0.5636], ["Si", 0.6713, 0.339, 0.5621], ["Si", 0.8372, 0.6771, 0.5642], ["Si", 0.8332, 0.1698, 0.5527], ["C", 0.168, 0.666, 0.5512], ["C", 0.3344, 0.002, 0.5506], ["C", 0.1681, 0.171, 0.5509], ["C", 0.3319, 0.5001, 0.552], ["C", 0.498, 0.8344, 0.5511], ["C", 0.5005, 0.3337, 0.5507], ["C", 0.6664, 0.672, 0.5515], ["C", 0.8325, 0.001, 0.5498], ["C", 0.6648, 0.1682, 0.5492], ["C", 0.8353, 0.5069, 0.5503], ["C", 0.0049, 0.8387, 0.5507], ["C", 0.0012, 0.3368, 0.55], ["Si", 0.1672, 0.667, 0.5123], ["Si", 0.3328, 0.9998, 0.5119], ["Si", 0.1678, 0.1677, 0.512], ["Si", 0.3331, 0.5001, 0.5126], ["Si", 0.4985, 0.8322, 0.5121], ["Si", 0.4996, 0.3336, 0.5118], ["Si", 0.6661, 0.6674, 0.5123], ["Si", 0.8329, 0.9984, 0.5105], ["Si", 0.6649, 0.1665, 0.5101], ["Si", 0.834, 0.5025, 0.5116], ["Si", 0.0015, 0.8342, 0.512], ["Si", 0.002, 0.3353, 0.5106], ["C", 0.1667, 0.5, 0.4986], ["C", 0.3333, 0.8333, 0.4986], ["C", 0.1667, 1.0, 0.4986], ["C", 0.3333, 0.3333, 0.4986], ["C", 0.5, 0.6667, 0.4986], ["C", 0.5, 0.1667, 0.4986], ["C", 0.6667, 0.5, 0.4986], ["C", 0.8333, 0.8333, 0.4986], ["C", 0.6667, 1.0, 0.4986], ["C", 0.8333, 0.3333, 0.4986], ["C", 0.0, 0.6667, 0.4986], ["C", 0.0, 0.1667, 0.4986], ["Si", 0.1667, 0.5, 0.4596], ["Si", 0.3333, 0.8333, 0.4596], ["Si", 0.1667, 1.0, 0.4596], ["Si", 0.3333, 0.3333, 0.4596], ["Si", 0.5, 0.6667, 0.4596], ["Si", 0.5, 0.1667, 0.4596], ["Si", 0.6667, 0.5, 0.4596], ["Si", 0.8333, 0.8333, 0.4596], ["Si", 0.6667, 1.0, 0.4596], ["Si", 0.8333, 0.3333, 0.4596], ["Si", 0.0, 0.6667, 0.4596], ["Si", 0.0, 0.1667, 0.4596], ["C", 0.1667, 0.6667, 0.4467], ["C", 0.3333, 0.0, 0.4467], ["C", 0.1667, 0.1667, 0.4467], ["C", 0.3333, 0.5, 0.4467], ["C", 0.5, 0.8333, 0.4467], ["C", 0.5, 0.3333, 0.4467], ["C", 0.6667, 0.6667, 0.4467], ["C", 0.8333, 0.0, 0.4467], ["C", 0.6667, 0.1667, 0.4467], ["C", 0.8333, 0.5, 0.4467], ["C", 0.0, 0.8333, 0.4467], ["C", 0.0, 0.3333, 0.4467], ["Si", 0.1667, 0.6667, 0.4079], ["Si", 0.3333, 0.0, 0.4079], ["Si", 0.1667, 0.1667, 0.4079], ["Si", 0.3333, 0.5, 0.4079], ["Si", 0.5, 0.8333, 0.4079], ["Si", 0.5, 0.3333, 0.4079], ["Si", 0.6667, 0.6667, 0.4079], ["Si", 0.8333, 0.0, 0.4079], ["Si", 0.6667, 0.1667, 0.4079], ["Si", 0.8333, 0.5, 0.4079], ["Si", 0.0, 0.8333, 0.4079], ["Si", 0.0, 0.3333, 0.4079], ["C", 1.0, 0.5, 0.3951], ["C", 0.1667, 0.8333, 0.3951], ["C", 0.0, 0.0, 0.3951], ["C", 0.1667, 0.3333, 0.3951], ["C", 0.3333, 0.6667, 0.3951], ["C", 0.3333, 0.1667, 0.3951], ["C", 0.5, 0.5, 0.3951], ["C", 0.6667, 0.8333, 0.3951], ["C", 0.5, 1.0, 0.3951], ["C", 0.6667, 0.3333, 0.3951], ["C", 0.8333, 0.6667, 0.3951], ["C", 0.8333, 0.1667, 0.3951], ["Si", 1.0, 0.5, 0.3562], ["Si", 0.1667, 0.8333, 0.3562], ["Si", 0.0, 0.0, 0.3562], ["Si", 0.1667, 0.3333, 0.3562], ["Si", 0.3333, 0.6667, 0.3562], ["Si", 0.3333, 0.1667, 0.3562], ["Si", 0.5, 0.5, 0.3562], ["Si", 0.6667, 0.8333, 0.3562], ["Si", 0.5, 1.0, 0.3562], ["Si", 0.6667, 0.3333, 0.3562], ["Si", 0.8333, 0.6667, 0.3562], ["Si", 0.8333, 0.1667, 0.3562], ["C", 0.1667, 0.6667, 0.3432], ["C", 0.3333, 0.0, 0.3432], ["C", 0.1667, 0.1667, 0.3432], ["C", 0.3333, 0.5, 0.3432], ["C", 0.5, 0.8333, 0.3432], ["C", 0.5, 0.3333, 0.3432], ["C", 0.6667, 0.6667, 0.3432], ["C", 0.8333, 0.0, 0.3432], ["C", 0.6667, 0.1667, 0.3432], ["C", 0.8333, 0.5, 0.3432], ["C", 0.0, 0.8333, 0.3432], ["C", 0.0, 0.3333, 0.3432], ["H", 0.1667, 0.6667, 0.3212], ["H", 0.3333, 0.0, 0.3212], ["H", 0.1667, 0.1667, 0.3212], ["H", 0.3333, 0.5, 0.3212], ["H", 0.5, 0.8333, 0.3212], ["H", 0.5, 0.3333, 0.3212], ["H", 0.6667, 0.6667, 0.3212], ["H", 0.8333, 0.0, 0.3212], ["H", 0.6667, 0.1667, 0.3212], ["H", 0.8333, 0.5, 0.3212], ["H", 0.0, 0.8333, 0.3212], ["H", 0.0, 0.3333, 0.3212], ["Si", 0.0041, 0.5033, 0.9993], ["Si", 0.1742, 0.8366, 0.9997], ["Si", 0.0024, 0.9984, 0.9978], ["Si", 0.1672, 0.3371, 0.9984], ["Si", 0.3348, 0.6703, 0.9997], ["Si", 0.3318, 0.1669, 0.0113], ["Si", 0.4944, 0.4985, 0.9989], ["Si", 0.6651, 0.8366, 0.9972], ["Si", 0.5037, 0.0142, 0.9998], ["Si", 0.67, 0.3372, 0.9995], ["Si", 0.8319, 0.6658, 0.9991], ["Si", 0.836, 0.173, 0.9998], ["C", 0.1685, 0.6688, 0.0131], ["C", 0.3345, 0.0017, 0.015], ["C", 0.1647, 0.1687, 0.0126], ["C", 0.3324, 0.5016, 0.0128], ["C", 0.5014, 0.8408, 0.0116], ["C", 0.5012, 0.335, 0.0133], ["C", 0.6637, 0.6676, 0.0115], ["C", 0.8352, 0.0015, 0.0112], ["C", 0.6706, 0.173, 0.0136], ["C", 0.8354, 0.5018, 0.0127], ["C", 0.0023, 0.8338, 0.012], ["C", 0.0031, 0.3366, 0.013], ["Si", 0.1664, 0.6664, 0.0515], ["Si", 0.3335, 0.9987, 0.0533], ["Si", 0.1645, 0.1669, 0.0525], ["Si", 0.333, 0.5009, 0.0513], ["Si", 0.5009, 0.8348, 0.0509], ["Si", 0.5019, 0.3351, 0.0527], ["Si", 0.6659, 0.6676, 0.0508], ["Si", 0.833, 0.9993, 0.0507], ["Si", 0.668, 0.1678, 0.0518], ["Si", 0.8343, 0.5002, 0.0513], ["Si", 0.9997, 0.8327, 0.051], ["Si", 0.0007, 0.3345, 0.0514], ["C", 0.1667, 0.5, 0.0646], ["C", 0.3333, 0.8333, 0.0646], ["C", 0.1667, 1.0, 0.0646], ["C", 0.3333, 0.3333, 0.0646], ["C", 0.5, 0.6667, 0.0646], ["C", 0.5, 0.1667, 0.0646], ["C", 0.6667, 0.5, 0.0646], ["C", 0.8333, 0.8333, 0.0646], ["C", 0.6667, 1.0, 0.0646], ["C", 0.8333, 0.3333, 0.0646], ["C", 0.0, 0.6667, 0.0646], ["C", 0.0, 0.1667, 0.0646], ["Si", 0.1667, 0.5, 0.1035], ["Si", 0.3333, 0.8333, 0.1035], ["Si", 0.1667, 1.0, 0.1035], ["Si", 0.3333, 0.3333, 0.1035], ["Si", 0.5, 0.6667, 0.1035], ["Si", 0.5, 0.1667, 0.1035], ["Si", 0.6667, 0.5, 0.1035], ["Si", 0.8333, 0.8333, 0.1035], ["Si", 0.6667, 1.0, 0.1035], ["Si", 0.8333, 0.3333, 0.1035], ["Si", 0.0, 0.6667, 0.1035], ["Si", 0.0, 0.1667, 0.1035], ["C", 0.1667, 0.6667, 0.1164], ["C", 0.3333, 0.0, 0.1164], ["C", 0.1667, 0.1667, 0.1164], ["C", 0.3333, 0.5, 0.1164], ["C", 0.5, 0.8333, 0.1164], ["C", 0.5, 0.3333, 0.1164], ["C", 0.6667, 0.6667, 0.1164], ["C", 0.8333, 0.0, 0.1164], ["C", 0.6667, 0.1667, 0.1164], ["C", 0.8333, 0.5, 0.1164], ["C", 0.0, 0.8333, 0.1164], ["C", 0.0, 0.3333, 0.1164], ["Si", 0.1667, 0.6667, 0.1552], ["Si", 0.3333, 0.0, 0.1552], ["Si", 0.1667, 0.1667, 0.1552], ["Si", 0.3333, 0.5, 0.1552], ["Si", 0.5, 0.8333, 0.1552], ["Si", 0.5, 0.3333, 0.1552], ["Si", 0.6667, 0.6667, 0.1552], ["Si", 0.8333, 0.0, 0.1552], ["Si", 0.6667, 0.1667, 0.1552], ["Si", 0.8333, 0.5, 0.1552], ["Si", 0.0, 0.8333, 0.1552], ["Si", 0.0, 0.3333, 0.1552], ["C", 1.0, 0.5, 0.168], ["C", 0.1667, 0.8333, 0.168], ["C", 0.0, 0.0, 0.168], ["C", 0.1667, 0.3333, 0.168], ["C", 0.3333, 0.6667, 0.168], ["C", 0.3333, 0.1667, 0.168], ["C", 0.5, 0.5, 0.168], ["C", 0.6667, 0.8333, 0.168], ["C", 0.5, 1.0, 0.168], ["C", 0.6667, 0.3333, 0.168], ["C", 0.8333, 0.6667, 0.168], ["C", 0.8333, 0.1667, 0.168], ["Si", 1.0, 0.5, 0.207], ["Si", 0.1667, 0.8333, 0.207], ["Si", 0.0, 0.0, 0.207], ["Si", 0.1667, 0.3333, 0.207], ["Si", 0.3333, 0.6667, 0.207], ["Si", 0.3333, 0.1667, 0.207], ["Si", 0.5, 0.5, 0.207], ["Si", 0.6667, 0.8333, 0.207], ["Si", 0.5, 1.0, 0.207], ["Si", 0.6667, 0.3333, 0.207], ["Si", 0.8333, 0.6667, 0.207], ["Si", 0.8333, 0.1667, 0.207], ["C", 0.1667, 0.6667, 0.2199], ["C", 0.3333, 0.0, 0.2199], ["C", 0.1667, 0.1667, 0.2199], ["C", 0.3333, 0.5, 0.2199], ["C", 0.5, 0.8333, 0.2199], ["C", 0.5, 0.3333, 0.2199], ["C", 0.6667, 0.6667, 0.2199], ["C", 0.8333, 0.0, 0.2199], ["C", 0.6667, 0.1667, 0.2199], ["C", 0.8333, 0.5, 0.2199], ["C", 0.0, 0.8333, 0.2199], ["C", 0.0, 0.3333, 0.2199], ["H", 0.1667, 0.6667, 0.2419], ["H", 0.3333, 0.0, 0.2419], ["H", 0.1667, 0.1667, 0.2419], ["H", 0.3333, 0.5, 0.2419], ["H", 0.5, 0.8333, 0.2419], ["H", 0.5, 0.3333, 0.2419], ["H", 0.6667, 0.6667, 0.2419], ["H", 0.8333, 0.0, 0.2419], ["H", 0.6667, 0.1667, 0.2419], ["H", 0.8333, 0.5, 0.2419], ["H", 0.0, 0.8333, 0.2419], ["H", 0.0, 0.3333, 0.2419], ["O", 0.5825, 0.3814, 0.6533], ["Sr", 0.8335, 0.5147, 0.6263], ["O", 0.3124, 0.756, 0.841], ["O", 0.9644, 0.25, 0.7223], ["O", 0.9629, 0.5769, 0.85], ["O", 0.0167, 0.4745, 0.9081], ["Sr", 0.4679, 0.8755, 0.9374], ["Sr", 0.8045, 0.326, 0.8701], ["O", 0.343, 0.6726, 0.6002], ["O", 0.341, 0.6579, 0.7485], ["Dy", 0.1904, 0.5055, 0.9377], ["Sr", 0.3976, 0.0301, 0.8234], ["O", 0.7441, 0.1608, 0.9099], ["O", 0.6699, 0.8661, 0.5984], ["Sr", 0.4555, 0.1646, 0.6872], ["O", 0.1421, 0.3288, 0.599], ["O", 0.2157, 0.0571, 0.6679], ["Sr", 0.0943, 0.6501, 0.8066], ["O", 0.7086, 0.6372, 0.7228], ["Sr", 0.6565, 0.6799, 0.6273], ["O", 0.8261, 0.6582, 0.9661], ["O", 0.1849, 0.8315, 0.598], ["Sr", 0.0531, 0.4843, 0.7377], ["Sr", 0.1322, 0.05, 0.882], ["Sr", 0.7878, 0.202, 0.6854], ["Sr", 0.4037, 0.2204, 0.9495], ["O", 0.2566, 0.7588, 0.6624], ["Sr", 0.3703, 0.6537, 0.6911], ["Dy", 0.4488, 0.8552, 0.6322], ["Dy", 0.481, 0.3326, 0.8691], ["O", 0.4978, 0.0495, 0.9679], ["Dy", 0.9209, 0.7326, 0.7504], ["O", 0.8012, 0.7841, 0.8441], ["O", 0.6843, 0.3285, 0.5951], ["O", 0.0117, 0.5023, 0.9656], ["O", 0.6326, 0.8903, 0.733], ["O", 0.1048, 0.8531, 0.7845], ["O", 0.8481, 0.8299, 0.9081], ["Sr", 0.8529, 0.0292, 0.9346], ["O", 0.0136, 0.9445, 0.7255], ["Sr", 0.3003, 0.3447, 0.8071], ["O", 0.6911, 0.4794, 0.8936], ["O", 0.2499, 0.4314, 0.6688], ["Sr", 0.7802, 0.858, 0.6891], ["Sr", 0.8614, 0.1135, 0.6164], ["Dy", 0.8194, 0.339, 0.9382], ["Sr", 0.51, 0.7198, 0.8593], ["O", 0.0194, 0.003, 0.9648], ["O", 0.3189, 0.9476, 0.7182], ["O", 0.339, 0.2166, 0.9039], ["Sr", 0.6442, 0.3313, 0.7613], ["O", 0.5142, 0.0178, 0.5969], ["Sr", 0.1365, 0.5211, 0.6357], ["O", 0.8455, 0.6945, 0.5973], ["O", 0.5581, 0.7752, 0.6599], ["Sr", 0.3225, 0.3426, 0.6302], ["O", 0.4757, 0.4683, 0.9663], ["O", 0.1011, 0.158, 0.7821], ["O", 0.3298, 0.1631, 0.5983], ["O", 0.3348, 0.6678, 0.9663], ["O", 0.9911, 0.0165, 0.5961], ["O", 0.252, 0.1409, 0.8401], ["O", 0.9896, 0.4851, 0.5968], ["O", 0.3456, 0.6649, 0.9036], ["Sr", 0.7018, 0.5783, 0.8125], ["O", 0.9061, 0.4375, 0.6663], ["O", 0.5022, 0.4919, 0.5978], ["O", 0.6699, 0.3139, 0.7144], ["Dy", 0.1327, 0.8367, 0.6884], ["O", 0.9005, 0.0801, 0.6618], ["Sr", 0.108, 0.1961, 0.6892], ["Dy", 0.5195, 0.1972, 0.6223], ["O", 0.836, 0.1889, 0.9668], ["O", 0.211, 0.856, 0.9675], ["Dy", 0.5754, 0.6639, 0.7526], ["Dy", 0.1636, 0.6615, 0.8772], ["Sr", 0.0251, 0.8034, 0.9388], ["O", 0.5132, 0.461, 0.7772], ["O", 0.7739, 0.7799, 0.7778], ["Dy", 0.4423, 0.8985, 0.7462], ["O", 0.4763, 0.4994, 0.8434], ["O", 0.4671, 0.0692, 0.775], ["O", 0.6581, 0.8389, 0.9633], ["O", 0.1048, 0.8161, 0.8901], ["Dy", 0.784, 0.5193, 0.6905], ["Sr", 0.6461, 0.6259, 0.9347], ["Sr", 0.8889, 0.0549, 0.752], ["O", 0.8886, 0.5301, 0.7747], ["Dy", 0.8621, 0.6907, 0.8761], ["O", 0.5573, 0.0746, 0.6534], ["Sr", 0.9942, 0.9579, 0.8123], ["Sr", 0.2328, 0.0603, 0.7551], ["O", 0.6615, 0.3438, 0.9661], ["Sr", 0.0717, 0.9127, 0.627], ["O", 0.9942, 0.6482, 0.7159], ["O", 0.5856, 0.2443, 0.845], ["O", 0.1669, 0.3331, 0.9651], ["O", 0.8915, 0.7307, 0.6641]]}, "structure_after_r2scan": {"lattice_angstrom": [[9.228, 5.328, 0.0], [-9.228, 5.328, 0.0], [0.0, 0.0, 48.665]], "sites_fractional": [["Si", 0.9973, 0.5006, 0.5637], ["Si", 0.1731, 0.8328, 0.5653], ["Si", 0.0026, 0.0022, 0.5635], ["Si", 0.1642, 0.3307, 0.5655], ["Si", 0.3305, 0.661, 0.5653], ["Si", 0.3324, 0.1659, 0.5644], ["Si", 0.5022, 0.5, 0.5644], ["Si", 0.6629, 0.8363, 0.5636], ["Si", 0.4982, 0.996, 0.5634], ["Si", 0.6682, 0.3341, 0.562], ["Si", 0.8371, 0.6735, 0.564], ["Si", 0.8337, 0.1686, 0.5532], ["C", 0.1665, 0.6644, 0.5511], ["C", 0.335, 0.0012, 0.5508], ["C", 0.1676, 0.1681, 0.5509], ["C", 0.3323, 0.4967, 0.5516], ["C", 0.4958, 0.8301, 0.5505], ["C", 0.5, 0.3325, 0.5506], ["C", 0.6676, 0.6702, 0.5511], ["C", 0.8334, 0.0001, 0.5497], ["C", 0.6645, 0.1648, 0.5493], ["C", 0.8328, 0.5029, 0.5503], ["C", 0.0052, 0.8364, 0.551], ["C", 0.0016, 0.3354, 0.5499], ["Si", 0.1667, 0.6668, 0.5123], ["Si", 0.3329, 0.9996, 0.512], ["Si", 0.1679, 0.1672, 0.5121], ["Si", 0.3332, 0.4991, 0.5125], ["Si", 0.4979, 0.8314, 0.5119], ["Si", 0.4995, 0.3334, 0.5119], ["Si", 0.6662, 0.667, 0.5121], ["Si", 0.8333, 0.9988, 0.5104], ["Si", 0.6649, 0.1659, 0.5102], ["Si", 0.8333, 0.5016, 0.5117], ["Si", 0.0019, 0.834, 0.5122], ["Si", 0.0019, 0.3349, 0.5106], ["C", 0.1667, 0.5, 0.4986], ["C", 0.3333, 0.8333, 0.4986], ["C", 0.1667, 1.0, 0.4986], ["C", 0.3333, 0.3333, 0.4986], ["C", 0.5, 0.6667, 0.4986], ["C", 0.5, 0.1667, 0.4986], ["C", 0.6667, 0.5, 0.4986], ["C", 0.8333, 0.8333, 0.4986], ["C", 0.6667, 1.0, 0.4986], ["C", 0.8333, 0.3333, 0.4986], ["C", 0.0, 0.6667, 0.4986], ["C", 0.0, 0.1667, 0.4986], ["Si", 0.1667, 0.5, 0.4596], ["Si", 0.3333, 0.8333, 0.4596], ["Si", 0.1667, 1.0, 0.4596], ["Si", 0.3333, 0.3333, 0.4596], ["Si", 0.5, 0.6667, 0.4596], ["Si", 0.5, 0.1667, 0.4596], ["Si", 0.6667, 0.5, 0.4596], ["Si", 0.8333, 0.8333, 0.4596], ["Si", 0.6667, 1.0, 0.4596], ["Si", 0.8333, 0.3333, 0.4596], ["Si", 0.0, 0.6667, 0.4596], ["Si", 0.0, 0.1667, 0.4596], ["C", 0.1667, 0.6667, 0.4467], ["C", 0.3333, 0.0, 0.4467], ["C", 0.1667, 0.1667, 0.4467], ["C", 0.3333, 0.5, 0.4467], ["C", 0.5, 0.8333, 0.4467], ["C", 0.5, 0.3333, 0.4467], ["C", 0.6667, 0.6667, 0.4467], ["C", 0.8333, 0.0, 0.4467], ["C", 0.6667, 0.1667, 0.4467], ["C", 0.8333, 0.5, 0.4467], ["C", 0.0, 0.8333, 0.4467], ["C", 0.0, 0.3333, 0.4467], ["Si", 0.1667, 0.6667, 0.4079], ["Si", 0.3333, 0.0, 0.4079], ["Si", 0.1667, 0.1667, 0.4079], ["Si", 0.3333, 0.5, 0.4079], ["Si", 0.5, 0.8333, 0.4079], ["Si", 0.5, 0.3333, 0.4079], ["Si", 0.6667, 0.6667, 0.4079], ["Si", 0.8333, 0.0, 0.4079], ["Si", 0.6667, 0.1667, 0.4079], ["Si", 0.8333, 0.5, 0.4079], ["Si", 0.0, 0.8333, 0.4079], ["Si", 0.0, 0.3333, 0.4079], ["C", 1.0, 0.5, 0.3951], ["C", 0.1667, 0.8333, 0.3951], ["C", 0.0, 0.0, 0.3951], ["C", 0.1667, 0.3333, 0.3951], ["C", 0.3333, 0.6667, 0.3951], ["C", 0.3333, 0.1667, 0.3951], ["C", 0.5, 0.5, 0.3951], ["C", 0.6667, 0.8333, 0.3951], ["C", 0.5, 1.0, 0.3951], ["C", 0.6667, 0.3333, 0.3951], ["C", 0.8333, 0.6667, 0.3951], ["C", 0.8333, 0.1667, 0.3951], ["Si", 1.0, 0.5, 0.3562], ["Si", 0.1667, 0.8333, 0.3562], ["Si", 0.0, 0.0, 0.3562], ["Si", 0.1667, 0.3333, 0.3562], ["Si", 0.3333, 0.6667, 0.3562], ["Si", 0.3333, 0.1667, 0.3562], ["Si", 0.5, 0.5, 0.3562], ["Si", 0.6667, 0.8333, 0.3562], ["Si", 0.5, 1.0, 0.3562], ["Si", 0.6667, 0.3333, 0.3562], ["Si", 0.8333, 0.6667, 0.3562], ["Si", 0.8333, 0.1667, 0.3562], ["C", 0.1667, 0.6667, 0.3432], ["C", 0.3333, 0.0, 0.3432], ["C", 0.1667, 0.1667, 0.3432], ["C", 0.3333, 0.5, 0.3432], ["C", 0.5, 0.8333, 0.3432], ["C", 0.5, 0.3333, 0.3432], ["C", 0.6667, 0.6667, 0.3432], ["C", 0.8333, 0.0, 0.3432], ["C", 0.6667, 0.1667, 0.3432], ["C", 0.8333, 0.5, 0.3432], ["C", 0.0, 0.8333, 0.3432], ["C", 0.0, 0.3333, 0.3432], ["H", 0.1667, 0.6667, 0.3212], ["H", 0.3333, 0.0, 0.3212], ["H", 0.1667, 0.1667, 0.3212], ["H", 0.3333, 0.5, 0.3212], ["H", 0.5, 0.8333, 0.3212], ["H", 0.5, 0.3333, 0.3212], ["H", 0.6667, 0.6667, 0.3212], ["H", 0.8333, 0.0, 0.3212], ["H", 0.6667, 0.1667, 0.3212], ["H", 0.8333, 0.5, 0.3212], ["H", 0.0, 0.8333, 0.3212], ["H", 0.0, 0.3333, 0.3212], ["Si", 0.0019, 0.5012, 0.9991], ["Si", 0.1734, 0.8358, 0.9996], ["Si", 0.0021, 0.996, 0.9978], ["Si", 0.1661, 0.3341, 0.9986], ["Si", 0.3336, 0.6682, 0.9994], ["Si", 0.3315, 0.1654, 0.0112], ["Si", 0.4921, 0.4944, 0.9989], ["Si", 0.664, 0.8337, 0.9973], ["Si", 0.5035, 0.0107, 0.9995], ["Si", 0.6679, 0.3345, 0.9996], ["Si", 0.8308, 0.6638, 0.9991], ["Si", 0.8353, 0.1699, 1.0], ["C", 0.1675, 0.6671, 0.0126], ["C", 0.3347, 0.0006, 0.0147], ["C", 0.1642, 0.1663, 0.0126], ["C", 0.3314, 0.4999, 0.0126], ["C", 0.5004, 0.8379, 0.0114], ["C", 0.5005, 0.3333, 0.0136], ["C", 0.6626, 0.665, 0.0113], ["C", 0.8345, 0.9992, 0.011], ["C", 0.6698, 0.1704, 0.0133], ["C", 0.8341, 0.4999, 0.0124], ["C", 0.0013, 0.8315, 0.0119], ["C", 0.0019, 0.3348, 0.0127], ["Si", 0.166, 0.666, 0.0513], ["Si", 0.3335, 0.9986, 0.0532], ["Si", 0.1645, 0.1665, 0.0525], ["Si", 0.3327, 0.5006, 0.0513], ["Si", 0.5008, 0.8343, 0.0508], ["Si", 0.5016, 0.3346, 0.0529], ["Si", 0.6655, 0.6669, 0.0507], ["Si", 0.8329, 0.9988, 0.0506], ["Si", 0.6679, 0.1674, 0.0516], ["Si", 0.8341, 0.4997, 0.0513], ["Si", 0.9995, 0.8322, 0.0509], ["Si", 0.0006, 0.3344, 0.0513], ["C", 0.1667, 0.5, 0.0646], ["C", 0.3333, 0.8333, 0.0646], ["C", 0.1667, 1.0, 0.0646], ["C", 0.3333, 0.3333, 0.0646], ["C", 0.5, 0.6667, 0.0646], ["C", 0.5, 0.1667, 0.0646], ["C", 0.6667, 0.5, 0.0646], ["C", 0.8333, 0.8333, 0.0646], ["C", 0.6667, 1.0, 0.0646], ["C", 0.8333, 0.3333, 0.0646], ["C", 0.0, 0.6667, 0.0646], ["C", 0.0, 0.1667, 0.0646], ["Si", 0.1667, 0.5, 0.1035], ["Si", 0.3333, 0.8333, 0.1035], ["Si", 0.1667, 1.0, 0.1035], ["Si", 0.3333, 0.3333, 0.1035], ["Si", 0.5, 0.6667, 0.1035], ["Si", 0.5, 0.1667, 0.1035], ["Si", 0.6667, 0.5, 0.1035], ["Si", 0.8333, 0.8333, 0.1035], ["Si", 0.6667, 1.0, 0.1035], ["Si", 0.8333, 0.3333, 0.1035], ["Si", 0.0, 0.6667, 0.1035], ["Si", 0.0, 0.1667, 0.1035], ["C", 0.1667, 0.6667, 0.1164], ["C", 0.3333, 0.0, 0.1164], ["C", 0.1667, 0.1667, 0.1164], ["C", 0.3333, 0.5, 0.1164], ["C", 0.5, 0.8333, 0.1164], ["C", 0.5, 0.3333, 0.1164], ["C", 0.6667, 0.6667, 0.1164], ["C", 0.8333, 0.0, 0.1164], ["C", 0.6667, 0.1667, 0.1164], ["C", 0.8333, 0.5, 0.1164], ["C", 0.0, 0.8333, 0.1164], ["C", 0.0, 0.3333, 0.1164], ["Si", 0.1667, 0.6667, 0.1552], ["Si", 0.3333, 0.0, 0.1552], ["Si", 0.1667, 0.1667, 0.1552], ["Si", 0.3333, 0.5, 0.1552], ["Si", 0.5, 0.8333, 0.1552], ["Si", 0.5, 0.3333, 0.1552], ["Si", 0.6667, 0.6667, 0.1552], ["Si", 0.8333, 0.0, 0.1552], ["Si", 0.6667, 0.1667, 0.1552], ["Si", 0.8333, 0.5, 0.1552], ["Si", 0.0, 0.8333, 0.1552], ["Si", 0.0, 0.3333, 0.1552], ["C", 1.0, 0.5, 0.168], ["C", 0.1667, 0.8333, 0.168], ["C", 0.0, 0.0, 0.168], ["C", 0.1667, 0.3333, 0.168], ["C", 0.3333, 0.6667, 0.168], ["C", 0.3333, 0.1667, 0.168], ["C", 0.5, 0.5, 0.168], ["C", 0.6667, 0.8333, 0.168], ["C", 0.5, 1.0, 0.168], ["C", 0.6667, 0.3333, 0.168], ["C", 0.8333, 0.6667, 0.168], ["C", 0.8333, 0.1667, 0.168], ["Si", 1.0, 0.5, 0.207], ["Si", 0.1667, 0.8333, 0.207], ["Si", 0.0, 0.0, 0.207], ["Si", 0.1667, 0.3333, 0.207], ["Si", 0.3333, 0.6667, 0.207], ["Si", 0.3333, 0.1667, 0.207], ["Si", 0.5, 0.5, 0.207], ["Si", 0.6667, 0.8333, 0.207], ["Si", 0.5, 1.0, 0.207], ["Si", 0.6667, 0.3333, 0.207], ["Si", 0.8333, 0.6667, 0.207], ["Si", 0.8333, 0.1667, 0.207], ["C", 0.1667, 0.6667, 0.2199], ["C", 0.3333, 0.0, 0.2199], ["C", 0.1667, 0.1667, 0.2199], ["C", 0.3333, 0.5, 0.2199], ["C", 0.5, 0.8333, 0.2199], ["C", 0.5, 0.3333, 0.2199], ["C", 0.6667, 0.6667, 0.2199], ["C", 0.8333, 0.0, 0.2199], ["C", 0.6667, 0.1667, 0.2199], ["C", 0.8333, 0.5, 0.2199], ["C", 0.0, 0.8333, 0.2199], ["C", 0.0, 0.3333, 0.2199], ["H", 0.1667, 0.6667, 0.2419], ["H", 0.3333, 0.0, 0.2419], ["H", 0.1667, 0.1667, 0.2419], ["H", 0.3333, 0.5, 0.2419], ["H", 0.5, 0.8333, 0.2419], ["H", 0.5, 0.3333, 0.2419], ["H", 0.6667, 0.6667, 0.2419], ["H", 0.8333, 0.0, 0.2419], ["H", 0.6667, 0.1667, 0.2419], ["H", 0.8333, 0.5, 0.2419], ["H", 0.0, 0.8333, 0.2419], ["H", 0.0, 0.3333, 0.2419], ["O", 0.5506, 0.3402, 0.6556], ["Sr", 0.8182, 0.4975, 0.6257], ["O", 0.29, 0.713, 0.84], ["O", 0.9165, 0.17, 0.7215], ["O", 0.9422, 0.5407, 0.8498], ["O", 0.0032, 0.4437, 0.9073], ["Sr", 0.4669, 0.8698, 0.9362], ["Sr", 0.789, 0.2952, 0.8711], ["O", 0.331, 0.6547, 0.5988], ["O", 0.2974, 0.5873, 0.7522], ["Dy", 0.1827, 0.4966, 0.939], ["Sr", 0.3764, 0.9813, 0.8257], ["O", 0.7252, 0.1388, 0.9107], ["O", 0.6694, 0.8633, 0.5966], ["Sr", 0.4097, 0.0986, 0.6881], ["O", 0.143, 0.3232, 0.5988], ["O", 0.1687, 0.9951, 0.6719], ["Sr", 0.0695, 0.5892, 0.8053], ["O", 0.6648, 0.5609, 0.7225], ["Sr", 0.663, 0.6944, 0.626], ["O", 0.8243, 0.656, 0.9659], ["O", 0.1927, 0.8352, 0.5984], ["Sr", 0.0122, 0.4094, 0.7372], ["Sr", 0.1141, 0.0131, 0.882], ["Sr", 0.7407, 0.1282, 0.684], ["Sr", 0.3912, 0.2029, 0.9507], ["O", 0.2103, 0.7116, 0.6602], ["Sr", 0.3306, 0.62, 0.6906], ["Dy", 0.4052, 0.8213, 0.6307], ["Dy", 0.4734, 0.306, 0.8722], ["O", 0.4993, 0.0418, 0.9672], ["Dy", 0.8754, 0.6503, 0.7497], ["O", 0.7532, 0.7162, 0.8438], ["O", 0.6717, 0.3151, 0.5951], ["O", 0.006, 0.4981, 0.965], ["O", 0.5856, 0.8104, 0.7325], ["O", 0.0569, 0.774, 0.7822], ["O", 0.8486, 0.8197, 0.9061], ["Sr", 0.8509, 0.0192, 0.9352], ["O", 0.9684, 0.8611, 0.7256], ["Sr", 0.2654, 0.2674, 0.8068], ["O", 0.6755, 0.4557, 0.8943], ["O", 0.2132, 0.3874, 0.6701], ["Sr", 0.7396, 0.7889, 0.6903], ["Sr", 0.8471, 0.0951, 0.6159], ["Dy", 0.8092, 0.3223, 0.9392], ["Sr", 0.4826, 0.6669, 0.8577], ["O", 0.0192, 0.9979, 0.9646], ["O", 0.2828, 0.8689, 0.7186], ["O", 0.3238, 0.1791, 0.9041], ["Sr", 0.6083, 0.2578, 0.7606], ["O", 0.5107, 0.0035, 0.5969], ["Sr", 0.1073, 0.4767, 0.635], ["O", 0.8462, 0.6874, 0.5973], ["O", 0.5099, 0.7267, 0.6579], ["Sr", 0.3359, 0.3548, 0.6302], ["O", 0.4703, 0.4595, 0.9663], ["O", 0.0585, 0.0828, 0.7814], ["O", 0.333, 0.1668, 0.5985], ["O", 0.3323, 0.6646, 0.9658], ["O", 0.9895, 0.0099, 0.5964], ["O", 0.2003, 0.0574, 0.8369], ["O", 0.9836, 0.4828, 0.5964], ["O", 0.3331, 0.6424, 0.9029], ["Sr", 0.6628, 0.5025, 0.8134], ["O", 0.8546, 0.3601, 0.6618], ["O", 0.5117, 0.4991, 0.5976], ["O", 0.6332, 0.2444, 0.7134], ["Dy", 0.0817, 0.7723, 0.6891], ["O", 0.8567, 0.0052, 0.6596], ["Sr", 0.069, 0.1442, 0.6867], ["Dy", 0.509, 0.1744, 0.6224], ["O", 0.8363, 0.1816, 0.9666], ["O", 0.2098, 0.858, 0.9672], ["Dy", 0.5326, 0.5862, 0.7528], ["Dy", 0.1461, 0.6281, 0.8769], ["Sr", 0.0222, 0.7938, 0.9389], ["O", 0.477, 0.3836, 0.777], ["O", 0.7287, 0.7008, 0.7774], ["Dy", 0.4015, 0.8245, 0.7483], ["O", 0.4302, 0.435, 0.8438], ["O", 0.4285, 0.9996, 0.7763], ["O", 0.6568, 0.8334, 0.9632], ["O", 0.0895, 0.7825, 0.8895], ["Dy", 0.7376, 0.4456, 0.6886], ["Sr", 0.6404, 0.6213, 0.9363], ["Sr", 0.8476, 0.9766, 0.7514], ["O", 0.8549, 0.4524, 0.7743], ["Dy", 0.8462, 0.6593, 0.8764], ["O", 0.5163, 0.0309, 0.6539], ["Sr", 0.9582, 0.8822, 0.8117], ["Sr", 0.1894, 0.982, 0.7546], ["O", 0.6559, 0.3377, 0.9662], ["Sr", 0.053, 0.8873, 0.627], ["O", 0.9511, 0.57, 0.7149], ["O", 0.5668, 0.2179, 0.845], ["O", 0.1636, 0.3261, 0.9651], ["O", 0.8594, 0.6755, 0.665]]}, "definitions": "The barrier for holes is the channel's valence edge less the insulator's, and that for electrons is the insulator's conduction edge less the channel's. By our own rule, the glass's valence edge passes over one filled level for every 20 anions, which in oxides usually puts it 0.2 to 0.7 eV under the highest, and with nitrogen can put it further. Its conduction edge passes over up to as many empty levels that are spread over fewer than ten atoms.", "run_times": ["r²SCAN and HSE06 on the channel's crystal in our DFT code (8 atoms): 8 s on 16 vCPUs (Intel Xeon).", "melt, quench and vibrations of the glass with PET-MAD, 6 runs (99 atoms): 1,023 to 1,718 s each on 4 vCPUs (AMD EPYC, Intel Xeon).", "r²SCAN relaxation of the glass in our DFT code, 6 runs (99 atoms): 193 to 732 s each on 16 vCPUs (Intel Xeon).", "levels of the glass in our DFT code, once with HSE06 and twice with dielectric-dependent PBE0, 6 runs (99 atoms): 386 to 774 s each on 16 vCPUs (Intel Xeon).", "melt and quench of the insulator on the channel with PET-MAD, 10 runs (266 atoms): 565 to 1,696 s each on 16 vCPUs (AMD EPYC, Intel Xeon).", "r²SCAN relaxation of the stack in our DFT code, 10 runs (362 atoms): 234 to 939 s each on 16 vCPUs (AMD EPYC, Intel Xeon)."]}